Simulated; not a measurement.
{"formula": "Y2Zn3In", "space_group": "Fmmm", "property": "orbital make-up of the electronic states", "method": {"name": "r²SCAN, with Löwdin's projections of the states", "program": "our DFT code", "known_error": "In our tests on 61 crystals, our DFT code and VASP agreed within 0.05 eV on a centre and 1 point on a share nine times in ten, but another choice of orbitals often changes a share by 10 to 60% of itself, and typically moves a centre by 0.1 eV, or by 0.3 for an early metal's d and 0.7 for a metal's p."}, "notes": ["Our DFT code projects the states on free atoms' orbitals, made orthogonal by Löwdin's method, and our own script averages over energy, so counts and shares are approximate.", "A shell's centre is the mean energy of the middle 80% of its filled states, over all its element's atoms, and its marks are the means around their 10% and 90% points. Its count includes its share of the bonds, so a formally empty shell has one too.", "In our tests against measurement (in arXiv:1505.05245 and arXiv:2007.11150), r²SCAN put the d states of Zn and Cd 1.6 to 3.2 eV too high.", "Energies are from the Fermi level, and states are counted down to −17 eV. A shell may have gaps between its marks, so its centre is a mean and needn't be a level. Weight in a distant band can pull a mark far out, and the centre too.", "Densities of states are of both spins, and are converged to about 5%, except beside narrow peaks and in dips. Those at the Fermi level are averaged over about 0.1 eV, so beside a steep edge they take in its tail.", "The rest of the states lies in shells that aren't named, such as most elements' outer s, or in no orbital, as between the atoms. Most metals' empty p shells aren't projected on, so their neighbours' counts and shares take in part of that weight.", "The d shell of Y is wide enough to take in part of the neighbours' states, so its weight in the filled states and at the Fermi level can be too high.", "These states are calculated without spin–orbit coupling, which would split In 5p."], "structure": {"cell": {"a": 7.271, "b": 9.033, "c": 15.622}, "sites": [["Y", "8f", 0.25, 0.25, 0.25], ["Y", "8g", 0.2421, 0, 0], ["Zn", "8i", 0, 0, 0.1623], ["Zn", "16m", 0, 0.2437, 0.0805], ["In", "8i", 0, 0, 0.3349]], "relaxed_in": "r²SCAN", "starting_structure": "a calculated one from the Alexandria database"}, "values": {"filled_shells": {"Y 4d": {"electrons_per_atom": 2.4, "centre_eV": -1.93, "lower_mark_eV": -5.7, "upper_mark_eV": -0.3}, "Zn 3d": {"electrons_per_atom": 9.9, "centre_eV": -7.31, "lower_mark_eV": -7.7, "upper_mark_eV": -7.0}, "In 5s": {"electrons_per_atom": 1.3, "centre_eV": -6.05, "lower_mark_eV": -8.0, "upper_mark_eV": -2.7}, "In 5p": {"electrons_per_atom": 3.1, "centre_eV": -2.17, "lower_mark_eV": -5.5, "upper_mark_eV": -0.6}}, "states_at_the_fermi_level_per_eV_per_atom": 0.54, "mean_states_per_eV_per_atom_in_ranges_from_the_fermi_level": {"−1.5 to 0 eV": 0.59, "−0.3 to 0 eV": 0.49, "0 to 0.3 eV": 0.66, "0 to 1.5 eV": 0.45}, "shares_at_the_fermi_level_percent": {"Y 4d": 70, "In 5p": 8, "Zn 3d": 1, "the rest": 20}, "states_at_the_fermi_level_per_eV_per_atom_of_its_element": {"Y 4d": 1.14, "Zn 3d": 0.014, "In 5s": 0.012, "In 5p": 0.27}}, "ground_state": {"method": "r²SCAN", "program": "our DFT code", "energy_above_hull_meV_per_atom": 31, "magnetic_order": "none"}, "repeats": [{"of": "the analysis of the shells", "report": ["Our own script projected VASP's r²SCAN states of our DFT code's structure on free atoms' orbitals, made orthogonal by Löwdin's method, so counts and shares are approximate.", "Filled states per atom, of the shells that this analysis covers, with their centre, and in brackets their mean energies around the 10% and the 90% mark: Y 4d, 2.4 electrons at −1.95 eV (−5.79 to −0.26); Zn 3d, 10.0 electrons at −7.32 eV (−7.68 to −6.96); In 5s, 1.3 electrons at −5.99 eV (−7.94 to −2.66); In 5p, 2.9 electrons at −2.11 eV (−5.38 to −0.57).", "Energies are from the Fermi level, and states are counted down to −17 eV. A shell may have gaps between its marks, and a little weight in a distant band can pull either one far out. The d shell of Y is wide enough to take in part of its neighbours' states, so its count can be too high."]}, {"of": "the analysis of the Fermi level", "report": ["Our own script projected VASP's r²SCAN states of our DFT code's structure on free atoms' orbitals, made orthogonal by Löwdin's method, so counts and shares are approximate.", "States at the Fermi level, per eV and per atom of each element: Y 4d 1.055, Zn 3d 0.013, In 5s 0.011 and In 5p 0.243. So the states there are 70% Y 4d, 1% Zn 3d, 8% In 5p and 20% in other orbitals. The d shell of Y is wide enough to take in part of its neighbours' states, so its share can be too high.", "All the states, of both spins, per eV and atom: 0.501 at the Fermi level. Below it they average 0.486 over 0.3 eV and 0.585 over 1.5 eV, and above it 0.658 and 0.447.", "Within 1.5 eV of the Fermi level, and averaged over about 0.1 eV, that density is highest (0.75) at −0.75 eV, and stays above half of that from −1.93 to +0.88 eV, which reaches beyond those 1.5 eV. It is lowest (0.32) at +1.05 eV."]}], "notes_on_the_results": {"notes": ["Within 1.5 eV of the Fermi level the density of states, per eV and atom and averaged over about 0.1 eV, is highest (0.75) at −0.75 eV. It stays above half of that from −1.88 to +0.88 eV, which reaches beyond those 1.5 eV. Within 1.5 eV of the Fermi level it is lowest (0.32) at +1.05 eV."]}, "run_times": {"this_property": ["Our DFT code, r²SCAN single point with density of states (12 atoms, 7×7×7 k-mesh, 13×13×13 k-mesh for the density of states): 49 s on 16 vCPUs (AMD EPYC)."]}}